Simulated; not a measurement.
{"formula": "Zr3Pt4Sb4", "space_group": "I-42m", "property": "Seebeck coefficient against doping and temperature", "of": {"carriers": "electrons"}, "method": {"name": "Boltzmann equation at a constant relaxation time, on HSE06's bands with spin–orbit coupling, as our own script fitted them to its levels and r²SCAN's", "program": "The DFT code and BoltzTraP2 26.3.1", "known_error": "In our only tests with gaps over 1 eV in r²SCAN, on three oxides and TiCoSb, whose gaps reach 2.2 eV, it fell short of all 14 measured coefficients, typically by a third."}, "notes": ["In an intermetallic compound of a transition metal, HSE06 can make the gap far too wide.", "Each mass is that of one parabolic band with as many electrons and the same conductivity or Seebeck coefficient.", "The values without an axis are for grains of all orientations side by side.", "While one sign of carrier conducts, the coefficient depends on how the relaxation time changes with energy, and not on its length. The second set of values has scattering in proportion to the density of states, which in doped crystals missed measurements by more, nearly always falling short, and sometimes had the wrong sign.", "Doping only moves the Fermi level in the static crystal's bands, which is crude at 10²¹ per cm³. Phonon drag and polarons are left out, and whether the crystal can be so doped or so heated isn't calculated.", "The remaining notes are on the crystal's structure and ground state.", "The gap in r²SCAN is typically 20 to 30% too narrow, by our tests.", "With spin–orbit coupling a gap in r²SCAN is usually too narrow, so it needn't be nearer the real one than the gap without."], "caution": "Some of these results are doubtful; see the notes after them.", "values": {"net_doping_per_cm3": [1e+18, 1e+19, 1e+20, 1e+21], "seebeck_coefficient_microvolt_per_K": {"300 K": [-448, -257, -122, -58], "600 K": [-596, -401, -229, -107], "900 K": [-683, -489, -301, -145]}, "seebeck_coefficient_with_scattering_by_density_of_states_microvolt_per_K": {"300 K": [-383, -189, -40, -27], "600 K": [-484, -288, -117, -43], "900 K": [-560, -364, -181, -64]}, "seebeck_coefficient_by_axis_microvolt_per_K": {"a": {"300 K": [-440, -248, -115, -61], "600 K": [-588, -394, -225, -114], "900 K": [-684, -490, -305, -155]}, "c": {"300 K": [-466, -275, -134, -54], "600 K": [-609, -413, -235, -96], "900 K": [-682, -486, -295, -127]}}, "conductivity_over_relaxation_time_1e18_per_ohm_m_s": {"300 K": [0.039, 0.39, 3.3, 31], "600 K": [0.034, 0.34, 3.2, 30], "900 K": [0.031, 0.31, 3.0, 28]}, "conductivity_over_relaxation_time_by_axis_1e18_per_ohm_m_s": {"a": {"300 K": [0.04, 0.39, 3.1, 27], "600 K": [0.032, 0.32, 2.9, 27], "900 K": [0.029, 0.29, 2.8, 26]}, "c": {"300 K": [0.038, 0.38, 3.8, 38], "600 K": [0.038, 0.38, 3.8, 35], "900 K": [0.036, 0.36, 3.5, 31]}}, "undoped_seebeck_coefficient_microvolt_per_K": {"600 K": 51, "900 K": 1}, "undoped_seebeck_coefficient_with_scattering_by_density_of_states_microvolt_per_K": {"600 K": -341, "900 K": -222}, "undoped_seebeck_coefficient_by_axis_microvolt_per_K": {"a": {"600 K": 163, "900 K": 90}, "c": {"600 K": -191, "900 K": -190}}, "undoped_conductivity_over_relaxation_time_1e18_per_ohm_m_s": {"600 K": 1.5e-05, "900 K": 0.0023}, "undoped_conductivity_over_relaxation_time_by_axis_1e18_per_ohm_m_s": {"a": {"600 K": 1.6e-05, "900 K": 0.0023}, "c": {"600 K": 1.4e-05, "900 K": 0.0022}}, "undoped_carriers_of_each_sign_per_cm3": {"600 K": 220000000000000.0, "900 K": 3.7e+16}, "fermi_level_above_the_conduction_band_bottom_eV": {"300 K": [-0.07, -0.01, 0.09, 0.28], "600 K": [-0.21, -0.09, 0.05, 0.26], "900 K": [-0.38, -0.2, -0.01, 0.23]}, "conductivity_mass_in_electron_masses": {"300 K": [0.72, 0.73, 0.84, 0.92], "600 K": [0.83, 0.84, 0.88, 0.95], "900 K": [0.91, 0.91, 0.93, 1.0]}, "seebeck_mass_in_electron_masses": {"300 K": [0.7, 0.72, 0.99, 2.0], "600 K": [1.1, 1.1, 1.3, 1.9], "900 K": [1.5, 1.5, 1.6, 1.9]}, "highest_power_factor_over_relaxation_time_1e10_W_per_m_K2_s": {"300 K": 10, "600 K": 34, "900 K": 58}, "doping_at_that_power_factor_per_cm3": {"300 K": 9e+20, "600 K": 1e+21, "900 K": 1e+21}, "seebeck_coefficient_at_that_power_factor_microvolt_per_K": {"300 K": -62, "600 K": -107, "900 K": -145}, "with_a_coefficient_of_at_least_100_microvolt_per_K": {"highest_power_factor_over_relaxation_time_1e10_W_per_m_K2_s": {"300 K": 7.1}, "doping_at_that_power_factor_per_cm3": {"300 K": 2e+20}, "seebeck_coefficient_at_that_power_factor_microvolt_per_K": {"300 K": -101}}, "gap_of_these_bands_eV": 1.31}, "structure": {"cell": {"a": 6.381, "c": 12.537}, "sites": [["Zr", "2a", 0, 0, 0], ["Zr", "4d", 0, 0.5, 0.25], ["Pt", "8i", 0.2355, 0.2355, 0.1307], ["Sb", "4c", 0, 0.5, 0], ["Sb", "4e", 0, 0, 0.2659]], "relaxed_in": "r²SCAN", "starting_structure": "a calculated one from the Open Quantum Materials Database"}, "ground_state": {"method": "r²SCAN", "program": "dft", "energy_above_hull_meV_per_atom": 0, "magnetic_order": "none"}, "notes_on_the_results": {"notes": ["The bands are r²SCAN's, corrected by a fit to HSE06's own levels at 35 k-points. Near the edges the fit misses a point that is left out of it by about 7 meV, on average.", "The bands have a gap of 1.31 eV, against a gap of 1.08 eV in r²SCAN with spin–orbit coupling.", "Within 0.3 eV of their bottom, the conduction bands have minima at the zone-boundary point k = (0, 0, 1) (one valley), at the zone-boundary point k = (0, 0, 1) (one valley, 0.11 eV higher) and at the zone-boundary point k = (0, 0, 1) (one valley, 0.21 eV higher). Here k is in the reciprocal axes of the conventional cell. Valleys with a barrier of under 15 meV between them count as one. Where two bands cross, the interpolation can make the crossing look like a valley.", "The sums count the calculated bands' states within 1.2 eV of the band edges, with BoltzTraP2's limit on the Fermi function's argument (fd._FD_XMAX) set to 60. For the second set, our script finds the mean squared velocity at each energy in bins of 0.005 meV, on up to eight randomly shifted k-meshes.", "BoltzTraP2 interpolated the bands from 169 k-points that symmetry leaves distinct, and misses further points near the edges by about 2 meV. As a check, the sums were repeated with those further points in the interpolation, with other random shifts. That changes the given tables of Seebeck coefficients and conductivities by 4% or less, with a coefficient's size taken as at least 86 μV/K and at most 500.", "The undoped values hang on the gap, and the coefficient above all on the assumption that electrons and holes have the same relaxation time. At 600 and 900 K the two sets disagree even in its sign, so the bands alone don't settle it. At 600 and 900 K they hold only for a perfect crystal, since a real one's defects can outnumber so few carriers. At 300 K so few carriers cross the gap that they aren't given.", "The highest power factor is sought among the dopings of 10¹⁷ to 10²¹ per cm³ that give the coefficient the carriers' own sign, and leave the Fermi level within 0.5 eV of the gap. At 600 and 900 K it is still rising at one of those limits. At 300 K its coefficient is under 100 μV/K in size, so the carriers' own conduction of heat would leave a poor thermoelectric."]}, "run_times": {"this_property": ["r²SCAN+SOC single point with band energies, 5 runs (11 atoms, 36 k-points): from 32 s (bands at 20 k-points) to 1.7 min (bands at 65 k-points) on 16 vCPUs (Intel Xeon), summing to 4.8 min.", "r²SCAN+SOC single point with band energies (11 atoms, 36 k-points, bands at 5 k-points): 67 s on 4 vCPUs (Intel Xeon).", "Gaussian-process model of a hybrid's correction to the bands, 3 runs: 1 s each on 4 vCPUs (AMD EPYC), summing to 3 s.", "HSE06+SOC single point with band energies, 3 runs (11 atoms, 16 k-points, light settings): from 5.5 min (bands at 9 k-points) to 8.1 min (bands at 12 k-points) on 16 vCPUs (Intel Xeon), summing to 20 min.", "BoltzTraP2, band interpolation and Boltzmann transport, 2 runs (11 atoms, 22 bands): 22 s (209 irreducible k-points) and 27 s (169 irreducible k-points) on 4 vCPUs (Intel Xeon).", "BoltzTraP2, band interpolation and search for valleys (11 atoms, 22 bands, 169 irreducible k-points): 2 s on 4 vCPUs (AMD EPYC).", "Together these used 6.7 vCPU-hours."]}}